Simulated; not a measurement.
{"formula": "HfZr2IrAu2Al3", "space_group": "Amm2", "property": "plasma frequency and Fermi velocity", "method": {"name": "r²SCAN", "program": "The DFT code and BoltzTraP2 26.3.1", "known_error": "In our tests on 28 metals, its plasma frequencies missed the measured ones by 13% in the median and were mostly too high, most of all in the magnets Fe and FeSn, at 1.7 and 2.6 times the measured."}, "notes": ["BoltzTraP2 interpolated the bands from 230 irreducible k-points. The sums over the Fermi surface are at 300 K, without spin–orbit coupling. The plasma frequency is Drude's, unscreened. All electrons are taken to have one mean free path λ, which isn't calculated. Correlations that make electrons heavier are left out."], "values": {"plasma_frequency_eV": 2.72, "rms_fermi_velocity_1e5_m_per_s": 3.51, "resistivity_times_mean_free_path_1e-16_ohm_m2": 26.2, "lowest_plasma_frequency_eV": 1.99, "highest_plasma_frequency_eV": 3.74, "resistivity_times_mean_free_path_along_best_axis_1e-16_ohm_m2": 13.0, "resistivity_times_mean_free_path_along_worst_axis_1e-16_ohm_m2": 54.9}, "structure": {"cell": {"a": 4.117, "b": 11.634, "c": 6.768}, "sites": [["Hf", "2a", 0, 0, 0], ["Zr", "4d", 0, 0.2045, 0.3894], ["Ir", "2a", 0, 0, 0.5978], ["Au", "4e", 0.5, 0.1648, 0.093], ["Al", "2b", 0.5, 0, 0.3549], ["Al", "4e", 0.5, 0.1205, 0.7135]], "relaxed_in": "r²SCAN", "starting_structure": "a calculated one from the Open Quantum Materials Database"}, "ground_state": {"method": "r²SCAN", "program": "dft", "energy_above_hull_meV_per_atom": 0, "magnetic_order": "none"}, "notes_on_the_results": {"notes": ["The plasma frequency is 3.74 eV along a, 2.06 along c and 1.99 along b, with a root mean square of 2.72. On their own k-mesh, these sums have 0.41 states per eV and atom at the Fermi level.", "The resistivity times λ is 13.0 × 10⁻¹⁶ Ω m² along a, 50.8 along c and 54.9 along b, with a harmonic mean of 26.2."]}, "run_times": {"this_property": ["r²SCAN single point with band energies (9 atoms, 288 k-points, bands at 92 k-points): 25 s on 4 vCPUs (AMD EPYC).", "r²SCAN single point with band energies, 2 runs (9 atoms, 288 k-points): 14 s (bands at 230 k-points) and 22 s (bands at 320 k-points) on 16 vCPUs (AMD EPYC).", "BoltzTraP2, band interpolation and Boltzmann transport, 2 runs (9 atoms, 5 bands): 4 s (92 irreducible k-points) and 4 s (230 irreducible k-points) on 4 vCPUs (AMD EPYC).", "Together these used 12 vCPU-minutes."]}}